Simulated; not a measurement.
{"formula": "TiRhSi2", "space_group": "Pnma", "property": "optical response and colour of a metal", "method": {"name": "r²SCAN", "program": "dft", "known_error": "In our tests on 21 metals, its reflectance near 633 nm missed the measured one by 4 percentage points in the median, but by 19 to 28 in copper, TiN and AuAl₂, and in an earlier test by 38 in VN."}, "notes": ["The spectrum is that of independent particles, without local fields or spin–orbit coupling. The free electrons' damping isn't calculated, but taken as 0.1 eV. The transitions between bands are smeared by 0.1 eV, and their lifetimes, which would smooth peaks and dips, are left out.", "A reflectance is a flat surface's at normal incidence, and the colour is that of its mirror reflection in daylight. They and ε are means over polarisations. The film is free-standing and has that mean ε, and the sunlight is AM1.5G. The sphere is far smaller than the wavelength, and a value for a range is a mean over photon energy.", "The lowest plasmon is taken as the first energy at which ε₁ rises through zero with an ε₂ under 2, or under 5 if that zero is sharp. The strongest peak of energy loss can lie far higher. Over 8 eV ε₁ often grazes zero, so the plasmon can be many eV wide, and another zero could have counted. Its energy hasn't been tested against measurement."], "structure": {"cell": {"a": 6.216, "b": 3.902, "c": 9.253}, "sites": [["Ti", "4c", 0.2498, 0.25, 0.1882], ["Rh", "4c", 0.0833, 0.25, 0.9028], ["Si", "4c", 0.2263, 0.25, 0.4782], ["Si", "4c", 0.4549, 0.25, 0.8372]], "relaxed_in": "r²SCAN", "starting_structure": "a calculated one from the Alexandria database"}, "values": {"unscreened_plasma_energy_of_free_electrons_eV": 2.58, "least_unscreened_plasma_energy_over_polarisations_eV": 1.56, "polarisation_of_plasmon_and_onset": "along b", "lowest_plasmon_eV": 20.31, "interband_onset_eV": null, "reflectance_percent": {"450 nm": 51, "550 nm": 56, "633 nm": 56, "650 nm": 55}, "permittivity_at_633_nm": {"ε1": 17, "ε2": 30}, "interband_ε2": {"0.5 eV": 39, "0.75 eV": 28, "1 eV": 19, "1.25 eV": 17, "1.5 eV": 17, "2 eV": 30, "3 eV": 18, "5 eV": 11}, "colour_CIELAB": {"L*": 79, "a*": -2, "b*": 4, "C*": 4}, "sunlight_absorbed_by_an_opaque_piece_percent": 48, "daylight_through_a_10_nm_film_percent": 15, "width_of_hyperbolic_range_eV": 0.0, "absorption_of_a_small_sphere_in_water_um2_per_um3": {"400 to 700 nm": 10, "700 to 1350 nm": 3.5}, "mean_interband_ε2_from_800_to_2500_nm": 22}, "ground_state": {"method": "r²SCAN", "program": "dft", "energy_above_hull_meV_per_atom": 62, "magnetic_order": "none"}, "notes_on_the_results": {"notes": ["The free electrons' plasma energy is 2.58 eV (2.0 along a, 3.7 along b and 1.6 along c). The plasmon is given for light polarised along b, where the crystal conducts best. That polarisation's ε₁ first rises through zero at 1.03 eV, but with an ε₂ of 23 that is too damped to count as a plasmon. The lowest zero that is sharp, or has little loss, is the plasmon at 20.31 eV.", "Up to 8 eV, the mean ε₂ of the transitions between bands has a local peak of 30 at 2.1 eV. For light polarised along b, the ε₂ of the transitions between bands is already over 1 at 0.3 eV, the lowest energy that is looked at, so no onset is given. A clear window, in which it stays under 1 just above the plasmon, is looked for only where the plasmon lies under 5 eV.", "At 633 nm, depending on the polarisation, it reflects 56% along a, 54% along b and 57% along c, a contrast of 3 points.", "The absorption of a small sphere of it in water has no strong, clear peak between 0.5 and 5 eV, but rises to 43 μm² per μm³ by 5 eV. The sphere's plasmon needs ε₁ near −3.5 and a small ε₂.", "From 2.90 eV to 3.93 eV, ε₁ is negative for one polarisation and positive for another, and that is the widest of several such stretches. But to count as hyperbolic it has to be larger in size than ε₂ in both, and no such range is 0.05 eV wide. Within that stretch it comes nearest at 3.24 eV, where ε is 5.8 + 16i along a, −2.3 + 15i along b and 2.5 + 19i along c."]}, "run_times": {"this_property": ["r²SCAN single point with independent-particle optics (16 atoms, 288 k-points, 144-point k-mesh for the optics, 186 bands, k·p interpolation between the k-points): 1.7 min on 4 vCPUs (AMD EPYC)."]}}